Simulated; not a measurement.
{"formula": "MnNiSi2", "space_group": "P2_1", "property": "altermagnetism and spin splitting", "method": {"name": "r²SCAN", "program": "dft", "known_error": "Its classing of a given order agreed with a second analysis for all 137 antiferromagnets in our tests, so it is as sure as the calculated order and structure."}, "notes": ["The remaining notes are on the crystal's structure and ground state.", "A non-collinear magnetic order, of which none was calculated, may be lower.", "r²SCAN can give a metal moments that are too large, or that the real one lacks, and can choose the wrong order."], "structure": {"cell": {"a": 4.489, "b": 4.448, "c": 4.513, "beta": 90.17}, "sites": [["Mn", "2a", 0.1355, 0, 0.396], ["Ni", "2a", 0.3609, 0.2842, 0.9003], ["Si", "2a", 0.1543, 0.8025, 0.9073], ["Si", "2a", 0.3547, 0.4866, 0.4106]], "relaxed_in": "r²SCAN", "starting_structure": "a calculated one from the Materials Project"}, "values": {"is_altermagnet": false, "largest_spin_moment_within_a_sphere_μB": 1.69, "best_other_order_less_best_altermagnet_meV_per_magnetic_atom": -160}, "ground_state": {"method": "r²SCAN", "program": "dft", "energy_above_hull_meV_per_atom": 29, "magnetic_order": "antiferromagnetic"}, "notes_on_the_results": {"notes": ["In the calculated order, spins are parallel out to 2.70 Å, and opposed in all of the Mn–Mn pairs at 4.06 Å and in none at 4.38 Å. The real crystal's pattern can be another.", "It isn't an altermagnet, since a translation takes one spin's atoms to the other's, which makes the two spins' bands the same at every k-point. Of the orders that were searched, the best altermagnet lies 160 meV per Mn higher. That compares the best order of each sort on the structure and k-points of the search's rougher runs, and so leaves out what each gains by relaxing."]}}